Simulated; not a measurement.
{"series": "Binding of L, with a charge of 0, to give Mg(II) with 1 × L, at a net charge of +2", "what_changes": "the ligand L", "about": "These values are gathered from the members' own records, and the series may have further members that aren't given here. A pair of members is compared in the methods that have both. The methods disagree on it if two put it in opposite orders, each by more than any stated margin, and it's otherwise too close to tell if one is within that margin. Signs are counted likewise. A percentage is null where the mean size is within the margin. Agreement between methods doesn't show that they're right.", "quantities": [{"quantity": "log₁₀ K of binding, with 12 outer waters", "methods_and_checks": ["Single points in def2-TZVPD and SMD water, with any CCSD(T) in a local approximation (DLPNO) and near its basis limit, on B3LYP-D4's structures and vibrations of the lowest forms that a learned potential proposed, at 25 °C. Any CCSD(T) has ωB97M-V's outer waters. All methods share their arrangements, which scatter by about 6 kJ/mol a solute, so small differences between members may be chance. Against 553 binding constants that were measured, or follow from measured constants, ωB97M-V's values with 12 outer waters were 2.5 powers of ten off on average (50% of their mean size), with a mean error of +1.8. The other methods' average misses were: PBE0-D3(BJ) 3.3, r²SCAN-D4 2.9, CCSD(T) 2.5 (on 131). Between like-charged cases that differ only in the ion or the ligand, the 2741 changes were off by 67% of their measured mean size, and 92% of the 1754 of a power of ten or more had the right sign. Within one oxidation state, the 2708 changes were off by 67% of their measured mean size, and 92% of the 1736 of a power of ten or more had the right sign. The check of ωB97M-V, whose marks were 2 powers of ten, 50% and 85%, was missed."], "members": [{"member": "ammonia, as NH₃", "note": "[Mg(H₂O)₆]²⁺ + NH₃ ⇌ [Mg(NH₃)(H₂O)₅]²⁺ + H₂O.", "ωB97M-V": 2.1, "PBE0-D3(BJ)": 2.1, "r²SCAN-D4": 1.5}, {"member": "hydroxylamine, as NH₂OH", "note": "[Mg(H₂O)₆]²⁺ + NH₂OH ⇌ [Mg(NH₂OH)(H₂O)₅]²⁺ + H₂O.", "ωB97M-V": 0.1, "PBE0-D3(BJ)": 0.6, "r²SCAN-D4": 0.0}], "agreement": {"margin": 0.5, "all methods": {"on_each_member's_sign": {"agree": 1, "disagree": 0, "too_close_to_tell": 1}, "on_each_pair's_order": {"agree": 1, "disagree": 0}}, "PBE0-D3(BJ) against ωB97M-V": {"on_each_member's_sign": {"agree": 1, "disagree": 0, "too_close_to_tell": 1}, "on_each_pair's_order": {"agree": 1, "disagree": 0}, "mean_difference": 0.25, "mean_absolute_difference_as_percent_of_the_mean_size": 22.7, "mean_absolute_difference_in_changes_between_members_as_percent_of_their_mean_size": 25.0}, "r²SCAN-D4 against ωB97M-V": {"on_each_member's_sign": {"agree": 1, "disagree": 0, "too_close_to_tell": 1}, "on_each_pair's_order": {"agree": 1, "disagree": 0}, "mean_difference": -0.35, "mean_absolute_difference_as_percent_of_the_mean_size": 31.8, "mean_absolute_difference_in_changes_between_members_as_percent_of_their_mean_size": 25.0}}}, {"quantity": "log₁₀ K of binding, with no outer waters", "methods_and_checks": ["Single points in def2-TZVPD and SMD water, with any CCSD(T) in a local approximation (DLPNO) and near its basis limit, on B3LYP-D4's structures and vibrations of the lowest forms that a learned potential proposed, at 25 °C. Each species' form was chosen by ωB97M-V, allowing for outer waters, and so needn't be its lowest without them, or in another method. Against 553 binding constants that were measured, or follow from measured constants, ωB97M-V's values with no outer waters were 9.3 powers of ten off on average (185% of their mean size), with a mean error of +9.3. The other methods' average misses were: PBE0-D3(BJ) 10.0, r²SCAN-D4 10.1, LC-ωPBE-D3(BJ) 10.4, CCSD(T) 9.1 (on 188). Between like-charged cases that differ only in the ion or the ligand, the 2741 changes were off by 121% of their measured mean size, and 93% of the 1754 of a power of ten or more had the right sign. Within one oxidation state, the 2708 changes were off by 120% of their measured mean size, and 93% of the 1736 of a power of ten or more had the right sign. The check of ωB97M-V, whose marks were 2 powers of ten, 50% and 85%, was missed."], "members": [{"member": "ammonia, as NH₃", "note": "[Mg(H₂O)₆]²⁺ + NH₃ ⇌ [Mg(NH₃)(H₂O)₅]²⁺ + H₂O.", "ωB97M-V": 1.7, "PBE0-D3(BJ)": 2.3, "r²SCAN-D4": 1.8, "LC-ωPBE-D3(BJ)": 2.4}, {"member": "hydroxylamine, as NH₂OH", "note": "[Mg(H₂O)₆]²⁺ + NH₂OH ⇌ [Mg(NH₂OH)(H₂O)₅]²⁺ + H₂O.", "ωB97M-V": -1.3, "PBE0-D3(BJ)": -0.5, "r²SCAN-D4": -0.7, "LC-ωPBE-D3(BJ)": -0.7}], "agreement": {"margin": 0.5, "all methods": {"on_each_member's_sign": {"agree": 1, "disagree": 0, "too_close_to_tell": 1}, "on_each_pair's_order": {"agree": 1, "disagree": 0}}, "PBE0-D3(BJ) against ωB97M-V": {"on_each_member's_sign": {"agree": 1, "disagree": 0, "too_close_to_tell": 1}, "on_each_pair's_order": {"agree": 1, "disagree": 0}, "mean_difference": 0.7, "mean_absolute_difference_as_percent_of_the_mean_size": 46.7, "mean_absolute_difference_in_changes_between_members_as_percent_of_their_mean_size": 6.7}, "r²SCAN-D4 against ωB97M-V": {"on_each_member's_sign": {"agree": 2, "disagree": 0}, "on_each_pair's_order": {"agree": 1, "disagree": 0}, "mean_difference": 0.35, "mean_absolute_difference_as_percent_of_the_mean_size": 23.3, "mean_absolute_difference_in_changes_between_members_as_percent_of_their_mean_size": 16.7}, "LC-ωPBE-D3(BJ) against ωB97M-V": {"on_each_member's_sign": {"agree": 2, "disagree": 0}, "on_each_pair's_order": {"agree": 1, "disagree": 0}, "mean_difference": 0.65, "mean_absolute_difference_as_percent_of_the_mean_size": 43.3, "mean_absolute_difference_in_changes_between_members_as_percent_of_their_mean_size": 3.3}}}, {"quantity": "the product's shortest bond from the centre to that ligand, in Å", "methods_and_checks": ["B3LYP-D4 in C-PCM water, with no outer waters. Each species' form was chosen by ωB97M-V, allowing for outer waters, and so needn't be its lowest without them, or in another method."], "members": [{"member": "ammonia, as NH₃", "note": "In [Mg(NH₃)(H₂O)₅]²⁺.", "B3LYP-D4": 2.158}, {"member": "hydroxylamine, as NH₂OH", "note": "In [Mg(NH₂OH)(H₂O)₅]²⁺.", "B3LYP-D4": 2.021}]}]}